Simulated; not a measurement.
{"formula": "Nb4Ru5In", "space_group": "P4/mmm", "property": "Mössbauer parameters", "of": {"nucleus": "99Ru"}, "method": {"name": "r²SCAN", "program": "dft", "known_error": "In our tests its isomer shifts missed 11 measured ones by 0.06 mm/s on average, of a range of 1.9."}, "notes": ["The parameters are for atoms at rest. Velocities are for the γ ray of 89.4 keV. The coupling is eQVzz, for the excited level's tabulated quadrupole moment Q of +231 mb (Stone, IAEA, INDC(NDS)-0833, 2021). A site's number counts its element's sites in the structure's order.", "The hyperfine field rests on the calculated magnetic order, leaves out its orbital and dipolar parts, which can be as large, and isn't given as a value. In our tests on two oxides, with parallel spins, it was 0.9 and 2.9 times the measured one.", "The isomer shift is against Ru metal, from the density at the nucleus by a straight line that is fitted to the measured shifts of 11 sites. Four of those are complex ions, which we calculated in salts of our own choice. We haven't compared this nucleus's calculated couplings with measured ones.", "Spin–orbit coupling is left out, which can move the gradients at and beside In. In our tests it moved some heavy elements' by next to nothing, and Bi's in Bi₂Se₃ by over half.", "The gradients are those of the magnetic state, whose order, uneven filling of the orbitals or slight distortion can give a site a gradient or an asymmetry that the structure's symmetry forbids."], "caution": "The crystal's structure or ground state is in some doubt; see the notes after the results.", "structure": {"cell": {"a": 3.193, "c": 15.657}, "sites": [["Nb", "2g", 0, 0, 0.0991], ["Nb", "2g", 0, 0, 0.2985], ["Ru", "1c", 0.5, 0.5, 0], ["Ru", "2h", 0.5, 0.5, 0.1972], ["Ru", "2h", 0.5, 0.5, 0.3905], ["In", "1b", 0, 0, 0.5]], "relaxed_in": "r²SCAN", "starting_structure": "a calculated one from the Alexandria database"}, "values": {"sites": {"Ru1": {"isomer_shift_mm_per_s": 0.03, "quadrupole_coupling_mm_per_s": -0.1, "Vzz_1e21_V_per_m2": -1.25, "asymmetry": 0, "Vzz_axis": "along c", "contact_hyperfine_field_T": null}, "Ru2": {"isomer_shift_mm_per_s": 0.03, "quadrupole_coupling_mm_per_s": -0.23, "Vzz_1e21_V_per_m2": -3.03, "asymmetry": 0, "Vzz_axis": "along c (towards a neighbouring Ru)", "contact_hyperfine_field_T": null}, "Ru3": {"isomer_shift_mm_per_s": -0.32, "quadrupole_coupling_mm_per_s": -0.23, "Vzz_1e21_V_per_m2": -3.02, "asymmetry": 0, "Vzz_axis": "along c", "contact_hyperfine_field_T": null}}, "mean_isomer_shift_mm_per_s": -0.11}, "ground_state": {"method": "r²SCAN", "program": "dft", "energy_above_hull_meV_per_atom": 67, "magnetic_order": "ferromagnetic", "kind_of_order_is_decided_in_this_method": false}, "notes_on_the_results": {"notes": ["At Ru1 the calculation gives a contact hyperfine field of +1.8 T, counted as positive along the crystal's net spin moment.", "At Ru2 the calculation gives a contact hyperfine field of −0.7 T, counted as positive along the crystal's net spin moment.", "At Ru3 the calculation gives a contact hyperfine field of −0.8 T, counted as positive along the crystal's net spin moment.", "By Löwdin's projections, Ru1's d orbitals hold 7.31 electrons, and dxy + dx²−y² − (dxz + dyz)/2 − dz² is +0.02, with z along the axis of Vzz; Ru2's d orbitals hold 7.29 electrons, and dxy + dx²−y² − (dxz + dyz)/2 − dz² is +0.01, with z along the axis of Vzz; Ru3's d orbitals hold 7.45 electrons, and dxy + dx²−y² − (dxz + dyz)/2 − dz² is −0.05, with z along the axis of Vzz. These counts move charge from anions to cations, so they compare only between sites with like neighbours, and to about 0.03 electron. A positive imbalance makes Vzz more positive, but uneven p orbitals, which aren't counted, often outweigh it.", "The remaining notes are on the crystal's structure and ground state.", "The magnetic order is undecided, since the lowest states are too close to rank with confidence. DFT often gives a metal weak moments that the real one lacks, so this one's may not be real.", "The ground state leaves out spin–orbit coupling, which is strong on Ru, and can change or remove the moments, and with them the order and any gap."]}, "run_times": {"this_property": ["r²SCAN single point with electric field gradients, 2 runs (10 atoms, spin-polarised): 28 s (1,176 k-points) and 38 s (2,592 k-points) on 16 vCPUs (AMD EPYC).", "r²SCAN single point (10 atoms, 576 k-points, spin-polarised): 21 s on 16 vCPUs (AMD EPYC).", "Together these used 23 vCPU-minutes."]}}